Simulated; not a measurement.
{"formula": "CsHg2AuCl8", "space_group": "P-1", "property": "electric field gradients and quadrupole couplings", "method": {"name": "r²SCAN+rVV10", "program": "dft", "known_error": "These runs use's own PAW data, which differ from the ground state's."}, "notes": ["The gradients are for atoms at rest. Vzz is the tensor's principal value of largest size. A coupling is the size of eQVzz/h, for the isotope's tabulated quadrupole moment Q (Stone, IAEA, INDC(NDS)-0833, 2021). A site's number counts its element's sites in the structure's order.", "Spin–orbit coupling is left out, which can move the gradients at and beside Hg and Au. In our tests it moved some heavy elements' by next to nothing, and Bi's in Bi₂Se₃ by over half.", "We haven't compared a gradient at Hg with measurement, so the known error doesn't cover it.", "The remaining notes are on the crystal's structure and ground state.", "In our tests on compounds of Rh, Ir, Pd, Pt or Au with oxygen or a halogen, the gap in r²SCAN+rVV10 was typically 30 to 50% narrower than HSE06's, which may itself be too wide."], "caution": "Some of these results are doubtful; see the notes after them.", "values": {"sites": {"Cs": {"Vzz_1e21_V_per_m2": -10.5, "asymmetry": 0.82, "isotope": "133Cs", "quadrupole_coupling_size_MHz": 0.87, "highest_NQR_line_MHz": 0.173}, "Hg": {"Vzz_1e21_V_per_m2": -52.4, "asymmetry": 0.12, "isotope": "201Hg", "quadrupole_coupling_size_MHz": 490, "highest_NQR_line_MHz": 246}, "Au": {"Vzz_1e21_V_per_m2": -7.56, "asymmetry": 0.15, "Vzz_axis": "at 88° to its shortest bond (to Cl)", "isotope": "197Au", "quadrupole_coupling_size_MHz": 100, "highest_NQR_line_MHz": 50.2}, "Cl1": {"Vzz_1e21_V_per_m2": 27.8, "asymmetry": 0.19, "isotope": "35Cl", "quadrupole_coupling_size_MHz": 55.0, "highest_NQR_line_MHz": 27.6}, "Cl2": {"Vzz_1e21_V_per_m2": 27.6, "asymmetry": 0.25, "isotope": "35Cl", "quadrupole_coupling_size_MHz": 54.5, "highest_NQR_line_MHz": 27.6}, "Cl3": {"Vzz_1e21_V_per_m2": 23.0, "asymmetry": 0.04, "isotope": "35Cl", "quadrupole_coupling_size_MHz": 45.4, "highest_NQR_line_MHz": 22.7}, "Cl4": {"Vzz_1e21_V_per_m2": 21.4, "asymmetry": 0.31, "isotope": "35Cl", "quadrupole_coupling_size_MHz": 42.2, "highest_NQR_line_MHz": 21.4}}}, "structure": {"cell": {"a": 6.553, "b": 6.787, "c": 9.106, "alpha": 81.83, "beta": 77.77, "gamma": 67.75}, "sites": [["Cs", "1a", 0, 0, 0], ["Hg", "2i", 0.4554, 0.4968, 0.7179], ["Au", "1b", 0, 0, 0.5], ["Cl", "2i", -0.0537, 0.7737, 0.7071], ["Cl", "2i", 0.0465, 0.7382, 0.3463], ["Cl", "2i", 0.3817, 0.3033, 0.9413], ["Cl", "2i", 0.4841, 0.2497, 0.471]], "relaxed_in": "r²SCAN+rVV10", "starting_structure": "a calculated one from the Alexandria database"}, "ground_state": {"method": "r²SCAN+rVV10", "program": "dft", "energy_above_hull_meV_per_atom": 53, "magnetic_order": "none"}, "notes_on_the_results": {"notes": ["By Löwdin's projections in the DFT code, Au's d orbitals hold 9.24 electrons, and dxy + dx²−y² − (dxz + dyz)/2 − dz² is −0.62, with z along the axis of Vzz. These counts move charge from anions to cations, so they compare only between sites with like neighbours, and to about 0.03 electron. A positive imbalance makes Vzz more positive, but uneven p orbitals, which aren't counted, often outweigh it.", "The gradient at Au is less sure than the known error says. Those of linear gold(I) were 11 to 38% too small, and those of square-planar gold(III) up to 1.9 mm/s off, most of all where the measured one is near zero.", "Where the asymmetry is near 1, Vzz's sign and axis say little.", "The remaining notes are on the crystal's structure and ground state.", "The crystal's relaxation moved far from the starting structure."]}, "run_times": {"this_property": ["r²SCAN+rVV10 single point with electric field gradients (12 atoms, 120 k-points): 72 s on 4 vCPUs (Intel Xeon).", "r²SCAN+rVV10 single point (12 atoms, 120 k-points): 41 s on 16 vCPUs (Intel Xeon).", "Together these used 16 vCPU-minutes."]}}